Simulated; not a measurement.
{"formula": "LuGa2", "space_group": "Imma", "property": "plasma frequency and Fermi velocity", "method": {"name": "r²SCAN", "program": "The DFT code and BoltzTraP2 26.3.1", "known_error": "In our tests on 28 metals, its plasma frequencies missed the measured ones by 13% in the median and were mostly too high, most of all in the magnets Fe and FeSn, at 1.7 and 2.6 times the measured."}, "notes": ["BoltzTraP2 interpolated the bands from 832 irreducible k-points. The sums over the Fermi surface are at 300 K, without spin–orbit coupling. The plasma frequency is Drude's, unscreened. All electrons are taken to have one mean free path λ, which isn't calculated. Correlations that make electrons heavier are left out."], "structure": {"cell": {"a": 4.152, "b": 6.812, "c": 8.028}, "sites": [["Lu", "4e", 0, 0.25, 0.0609], ["Ga", "8h", 0, 0.0505, 0.6599]], "relaxed_in": "r²SCAN", "starting_structure": "a calculated one from the Materials Project"}, "values": {"plasma_frequency_eV": 4.62, "rms_fermi_velocity_1e5_m_per_s": 6.03, "resistivity_times_mean_free_path_1e-16_ohm_m2": 14.6, "lowest_plasma_frequency_eV": 4.26, "highest_plasma_frequency_eV": 5.26, "resistivity_times_mean_free_path_along_best_axis_1e-16_ohm_m2": 10.7, "resistivity_times_mean_free_path_along_worst_axis_1e-16_ohm_m2": 18.4}, "ground_state": {"method": "r²SCAN", "program": "dft", "energy_above_hull_meV_per_atom": 0, "magnetic_order": "none"}, "notes_on_the_results": {"notes": ["The plasma frequency is 5.26 eV along b, 4.27 along a and 4.26 along c, with a root mean square of 4.62. On their own k-mesh, these sums have 0.43 states per eV and atom at the Fermi level.", "The resistivity times λ is 10.7 × 10⁻¹⁶ Ω m² along b, 17.4 along a and 18.4 along c, with a harmonic mean of 14.6."]}, "run_times": {"this_property": ["r²SCAN single point with band energies (6 atoms, 500 k-points, bands at 120 k-points): 19 s on 4 vCPUs (AMD EPYC).", "r²SCAN single point with band energies, 4 runs (6 atoms, 500 k-points): from 9 s (bands at 320 k-points) to 13 s (bands at 283 k-points) on 16 vCPUs (AMD EPYC), summing to 46 s.", "BoltzTraP2, band interpolation and Boltzmann transport, 3 runs (6 atoms, 4 bands): from 7 s (120 irreducible k-points) to 10 s (832 irreducible k-points) on 4 vCPUs (AMD EPYC), summing to 24 s.", "Together these used 15 vCPU-minutes."]}}